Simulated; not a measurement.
{"formula": "NbPdP2", "space_group": "Pnma", "property": "Bader charges", "method": {"name": "r²SCAN, with Bader's analysis of the density", "program": "our DFT code", "known_error": "In our tests on over 100 crystals, our DFT code's and VASP's mean charges of an element differed by 0.01 e in the median, and by about 0.3 e at most, in perchlorates, where our DFT code's match a calculation with all the electrons."}, "notes": ["Sites are numbered by element in the order of the structure's list, and are given only where an element's atoms differ by 0.05 e or more.", "A Bader charge is not an oxidation state: in a salt it's usually smaller, and in an alloy it also counts how the atoms share the space.", "Our own script averages the atoms' charges, and gives any maximum of the density on a bond between two like atoms of a non-metal or metalloid to those atoms.", "Electrons between the atoms, as in an electride, count as an atom's unless the density has a maximum there."], "values": {"mean_charges_e": {"Nb": 1.43, "Pd": -0.13, "P": -0.65}, "charges_of_unlike_sites_e": {"P1": -0.77, "P2": -0.52}, "mean_basin_volumes_Å3": {"Nb": 12.5, "Pd": 15.3, "P": 16.1}}, "structure": {"cell": {"a": 5.638, "b": 3.386, "c": 12.581}, "sites": [["Nb", "4c", 0.0248, 0.25, 0.1689], ["Pd", "4c", 0.0315, 0.25, 0.4094], ["P", "4c", 0.147, 0.25, 0.7016], ["P", "4c", 0.1643, 0.25, 0.9646]], "relaxed_in": "r²SCAN", "starting_structure": "a calculated one from the Alexandria database"}, "ground_state": {"method": "r²SCAN", "program": "our DFT code", "energy_above_hull_meV_per_atom": 27, "magnetic_order": "none"}, "run_times": {"this_property": ["Our DFT code, r²SCAN single point with Bader charges (16 atoms, 378 k-points): 17 s on 16 vCPUs (AMD EPYC)."]}}